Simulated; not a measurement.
{"formula": "BeGeP2", "space_group": "I-42d", "property": "point defect", "of": {"defect": "Co on Ge's site"}, "method": {"name": "HSE06 supercell at one k-point, with the atoms held where r²SCAN left them after a search in PBEsol, and corrected for its size", "program": "VASP 6.6.1, with our DFT code for the band gap and the permittivities, our DFT code for the step to the valence-band top, and pydefect 0.10.1 for the correction", "known_error": "Twelve levels of V to Ni in five semiconductors, none an oxide or halide, lay 0.2 eV too near the valence band on average and up to 0.75. Any check of this hybrid's levels against measurement, here or in the notes, used r²SCAN's step from the supercell's highest filled level to the valence-band top. None was repeated with the hybrid's own step, which is used here. That step is calculated in our DFT code, and is taken to be the same in VASP."}, "notes": ["Charges from +1 to −3 were calculated, in a supercell of 48 atoms whose images lie 9.7 Å apart. There, at one mean-value k-point, away from Γ, VASP relaxed 20 defect structures with PBEsol, and then, with r²SCAN, the best at each charge that the defect held. A relaxation stops, often at its first step in the second functional, once it is predicted to gain under 4 meV more in the first or 8 meV in the second, and that gain is counted. One that runs out of steps may have up to 50 meV left. The size correction (after Kumagai and Oba) uses a static permittivity of 10.6 to 10.9 by axis.", "Where Co has a partly filled d or f shell, its levels are less sure, since its structures and spins are r²SCAN's, and a hybrid too can misplace such a shell.", "Only the nearest neighbours are listed, so longer bonds may be left out.", "The remaining notes are on the crystal's structure and ground state.", "The gap in r²SCAN is typically 20 to 30% too narrow, by our tests."], "caution": "Some of these results are doubtful; see the notes after them.", "values": {"host_band_gap_eV": 1.62, "stable_charges": [0, -1, -2], "transition_levels": [{"charges": "0/-1", "above_valence_band_eV": 0.26, "below_conduction_band_eV": 1.36}, {"charges": "-1/-2", "above_valence_band_eV": 0.83, "below_conduction_band_eV": 0.79}]}, "structure": {"cell": {"a": 5.185, "c": 10.399}, "sites": [["Be", "4a", 0, 0, 0], ["Ge", "4b", 0, 0, 0.5], ["P", "8d", 0.2245, 0.25, 0.125]], "relaxed_in": "r²SCAN", "starting_structure": "a calculated one from the Materials Project"}, "ground_state": {"method": "r²SCAN", "program": "our DFT code", "energy_above_hull_meV_per_atom": 0, "magnetic_order": "none"}, "notes_on_the_results": {"notes": ["VASP then ran HSE06 on four of the defect's structures and on the perfect cell, with the atoms held. Those are the states that were stable in r²SCAN or might become so, and the hybrid hasn't tested any other charge. The valence-band top is the perfect cell's highest level, moved by HSE06's own step from its k-point to the true top, and the gap of 1.6 eV is HSE06's by our DFT code. The step from the perfect cell's highest filled level to the valence-band top is 0.63 eV, by two HSE06 runs in our DFT code on r²SCAN's structures: the perfect supercell at its one k-point, and the crystal's own cell on a k-mesh. Having only one k-point shifts that level, usually downwards through the exact exchange, and counting the step from it cancels that error.", "As the Fermi level rises through the gap, the defect's charge goes from 0 to −1, then −2. (0/−1) lies 0.26 eV above the valence-band top and 1.36 eV below the conduction-band bottom. (−1/−2) lies 0.83 eV above the valence-band top and 0.79 eV below the conduction-band bottom. No positive state was found to be stable in the gap (though the crossing (+1/0) lies only 0.21 eV inside the valence band).", "Counting from the valence-band top, the study from r²SCAN's energies, in the same gap, has (+1/0) at 0.22 eV; (0/−1) at 0.65 eV; (−1/−2) at 1.16 eV.", "At a charge of −1, with two unpaired electrons and 83% of the atoms' spin on one Co, it has 4 P at 2.21 to 2.24 Å, where Ge had 4 P at 2.33 Å. At a charge of −2, with three unpaired electrons and 90% of the atoms' spin on one Co, it has 4 P at 2.25 Å, where Ge had 4 P at 2.33 Å. At a charge of 0, with one unpaired electron and 75% of the atoms' spin on one Co, it has 4 P at 2.20 Å, where Ge had 4 P at 2.33 Å.", "At a charge of −1, HSE06 leaves a force of 0.8 eV/Å, net of any in the perfect cell, on an atom, so that state might gain up to some tenths of an eV by relaxing."]}, "run_times": {"this_property": ["Our DFT code, r²SCAN single point (8 atoms, 75 k-points): 6 s on 4 vCPUs (AMD EPYC).", "Our DFT code, HSE06 single point with band energies (8 atoms, 147 k-points, bands at 1 k-point): 7.2 min on 16 vCPUs (AMD EPYC).", "Our DFT code, r²SCAN single point with band energies (8 atoms, 147 k-points, bands at 4 k-points): 7 s on 4 vCPUs (AMD EPYC).", "Our DFT code, r²SCAN DFPT Γ-point phonons, permittivity and Born charges with their ground state (8 atoms, 147 k-points, further k-points of its own for the field's response): 70 s on 4 vCPUs (Intel Xeon Platinum 8488C).", "pydefect, finite-size charge corrections, 26 runs: 2 to 3 s each on 4 vCPUs (AMD EPYC), summing to 62 s.", "Our DFT code, HSE06 single point of the perfect supercell for the step to the valence-band top (48 atoms, 1 k-point): 13 s on 16 vCPUs (Intel Xeon).", "Our DFT code, HSE06 single point with band edges for the step to the valence-band top (8 atoms, 180 k-points): 16 s on 16 vCPUs (Intel Xeon).", "Its runs, timed or not, include those on the perfect crystal, and the semilocal search for the defect's structures."]}}